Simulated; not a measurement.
{"formula": "Mg3Pd2AuGa3", "space_group": "P-62m", "property": "Mössbauer parameters", "of": {"nucleus": "197Au"}, "method": {"name": "r²SCAN", "program": "dft", "known_error": "Those of linear gold(I) were 11 to 38% too small, and those of square-planar gold(III) up to 1.9 mm/s off, most of all where the measured one is near zero."}, "notes": ["Spin–orbit coupling is left out, which can move the gradients at and beside Au. In our tests it moved some heavy elements' by next to nothing, and Bi's in Bi₂Se₃ by over half.", "The line was fitted to shifts from −1.47 to +2.45 mm/s, so one outside that range may be further off."], "structure": {"cell": {"a": 7.364, "c": 3.217}, "sites": [["Mg", "3f", 0.3812, 0, 0], ["Pd", "2d", "1/3", "2/3", 0.5], ["Au", "1a", 0, 0, 0], ["Ga", "3g", 0.7043, 0, 0.5]], "relaxed_in": "r²SCAN", "starting_structure": "a calculated one from the Open Quantum Materials Database"}, "values": {"sites": {"Au": {"isomer_shift_mm_per_s": null, "quadrupole_splitting_mm_per_s": 2.21, "Vzz_1e21_V_per_m2": 20.8, "asymmetry": 0, "Vzz_axis": "along c"}}}, "ground_state": {"method": "r²SCAN", "program": "dft", "energy_above_hull_meV_per_atom": 47, "magnetic_order": "none"}, "notes_on_the_results": {"notes": ["The parameters are for atoms at rest. Velocities are for the γ ray of 77.3 keV. The splitting has the sign of eQVzz, for the ground level's tabulated quadrupole moment Q of +547 mb (Stone, IAEA, INDC(NDS)-0833, 2021).", "At Au the isomer shift comes out as +4.27 mm/s.", "By Löwdin's projections in the DFT code, Au's d orbitals hold 9.61 electrons, and dxy + dx²−y² − (dxz + dyz)/2 − dz² is +0.02, with z along the axis of Vzz. These counts move charge from anions to cations, so they compare only between sites with like neighbours, and to about 0.03 electron. A positive imbalance makes Vzz more positive, but uneven p orbitals, which aren't counted, often outweigh it.", "The isomer shift is against a source in Pt, from the density at the nucleus by a straight line that is fitted to the measured shifts of 12 sites. It misses those by nearly a fifth of their range, so the shift isn't given as a value."]}, "run_times": {"this_property": ["r²SCAN single point with electric field gradients (9 atoms, 3,025 k-points): 2.3 min on 4 vCPUs (Intel Xeon).", "r²SCAN single point with electric field gradients on a coarser k-mesh as a check (9 atoms, 1,620 k-points): 91 s on 4 vCPUs (Intel Xeon).", "r²SCAN single point (9 atoms, 784 k-points): 34 s on 4 vCPUs (AMD EPYC).", "Together these used 18 vCPU-minutes."]}}